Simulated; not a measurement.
{"formula": "Ba3Pt2ZrO9", "space_group": "P6_3/mmc", "property": "spin–orbit splittings at the band edges", "method": {"name": "r²SCAN with spin–orbit coupling", "program": "dft", "known_error": "In our tests on 11 semiconductors with no atom heavier than tellurium, r²SCAN's split-off energies were typically 5% under the measured ones (in Carrier and Wei, arXiv:cond-mat/0403409), while its gaps are usually too narrow, and its spin splittings have had only one test against measurement (Sakano et al., arXiv:1205.3005)."}, "notes": ["The bands, and so the gap, were made self-consistent with spin–orbit coupling, with no atom moved.", "The crystal has an inversion, which with time reversal keeps every level twofold, so no band's spins are split.", "The remaining notes are on the crystal's structure and ground state.", "In our tests on compounds of Rh, Ir, Pd, Pt or Au with oxygen or a halogen, the gap in r²SCAN was typically 30 to 50% narrower than HSE06's, which may itself be too wide.", "With spin–orbit coupling a gap in r²SCAN is usually too narrow, so it needn't be nearer the real one than the gap without."], "caution": "The crystal's structure or ground state is in some doubt; see the notes after the results.", "values": {"r²SCAN_gap_without_the_coupling_eV": 2.38, "r²SCAN_gap_with_the_coupling_eV": 2.22, "valence_top_at": "M", "conduction_bottom_at": "Γ", "valence_spin_splitting_meV": 0, "valence_spin_splitting_coefficient_α_eV_Å": 0, "conduction_spin_splitting_meV": 0, "conduction_spin_splitting_coefficient_α_eV_Å": 0}, "structure": {"cell": {"a": 5.809, "c": 14.701}, "sites": [["Ba", "2b", 0, 0, 0.25], ["Ba", "4f", "1/3", "2/3", 0.0907], ["Pt", "4f", "1/3", "2/3", 0.6575], ["Zr", "2a", 0, 0, 0], ["O", "6h", 0.516, 0.032, 0.25], ["O", "12k", 0.1686, 0.3372, 0.5805]], "relaxed_in": "r²SCAN", "starting_structure": "a guess, made by putting other elements into another crystal's structure, and relaxing or resizing it with learned potentials"}, "ground_state": {"method": "r²SCAN", "program": "dft", "energy_above_hull_meV_per_atom": 0, "magnetic_order": "none"}, "notes_on_the_results": {"notes": ["Without the coupling, the valence edge at M has three levels within 286 meV. With it, the second pair of levels there lies 213 meV lower than the first, and the third 407 meV lower. The closest fit to one threefold level has a split-off energy of 232 meV. That doesn't count as a value, since without the coupling another level lies only 3.6 meV beyond them, and may be among those pairs.", "Without the coupling, the conduction edge at M has three levels within 141 meV. With it, the second pair of levels there lies 90 meV higher than the first, and the third 217 meV higher. The closest fit to one threefold level has a split-off energy of 144 meV, with the reverse of the coupling's sign in p orbitals. That doesn't count as a value, since without the coupling another level lies only 151 meV beyond them, and may be among those pairs.", "The remaining notes are on the crystal's structure and ground state.", "The ground state's band edges weren't searched for again with spin–orbit coupling, so its gap with that may be too wide."]}, "run_times": {"this_property": ["r²SCAN+SOC single point with band energies (30 atoms, 32 k-points, with a search for the band edges over many further k-points): 25 s on 16 vCPUs (AMD EPYC)."]}}